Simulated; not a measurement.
{"formula": "AgP2Se6", "space_group": "C2/c", "property": "phonon spectrum", "method": {"name": "harmonic phonons by finite displacements in r²SCAN+rVV10", "program": "Our DFT code for the forces and phonopy 4.13 for the interpolation, with our own scripts for the force constants and sums", "known_error": "In our tests of r²SCAN, 11 of 136 crystals with a measured structure had an imaginary mode, and in 7 crystals whose lowest mode was at 20i to 73i cm⁻¹, VASP's lay within 9 cm⁻¹ of it."}, "notes": ["The electrons are smeared by 0.15 eV, which weakens any anomaly that comes from the Fermi surface.", "The zone's boundary is listed only where a wave doubles the cell.", "The k-points can move a metal's low modes far: in our tests a denser mesh raised one by half in one metal, and made a large imaginary one real in another.", "A negative frequency is an imaginary one.", "Wavevectors q are in the reciprocal axes of the conventional cell."], "caution": "Some of these results are doubtful; see the notes after them.", "structure": {"cell": {"a": 12.821, "b": 13.373, "c": 5.966, "beta": 116.72}, "sites": [["Ag", "4e", 0, 0.2229, 0.25], ["P", "8f", 0.2188, 0.4214, 0.2725], ["Se", "8f", 0.0942, 0.0824, 0.6087], ["Se", "8f", 0.1369, 0.2869, 0.0704], ["Se", "8f", 0.1485, 0.4307, 0.5619]], "relaxed_in": "r²SCAN+rVV10", "starting_structure": "a calculated one from the Alexandria database"}, "values": {"has_imaginary_modes": null, "highest_frequency_cm-1": 453, "optical_frequencies_at_gamma_cm-1": [16, 17, 31, 34, 42, 43, 46, 51, 52, 55, 62, 62, 63, 80, 84, 87, 88, 94, 97, 100, 114, 115, 115, 123, 129, 130, 139, 143, 145, 145, 154, 164, 174, 174, 180, 204, 205, 210, 211, 305, 307, 351, 375, 376, 380, 425, 433, 435, 439, 441, 447], "frequencies_at_zone_boundary_cm-1": {"q = (1, 0, 0)": [12, 24, 28, 36, 37, 39, 41, 42, 43, 47, 48, 49, 60, 60, 61, 65, 80, 80, 83, 84, 90, 90, 98, 106, 113, 116, 126, 127, 133, 135, 141, 147, 148, 154, 162, 173, 178, 179, 206, 207, 209, 210, 304, 305, 349, 376, 378, 380, 420, 435, 437, 442, 445, 446], "q = (1/2, 1/2, 0)": [16, 17, 26, 26, 31, 32, 43, 44, 46, 50, 51, 54, 54, 55, 63, 64, 72, 82, 84, 88, 89, 102, 102, 106, 109, 116, 121, 128, 135, 137, 143, 145, 148, 152, 166, 170, 176, 181, 205, 206, 209, 210, 305, 306, 350, 374, 379, 381, 425, 431, 435, 438, 445, 451], "q = (1, 0, 1/2)": [23, 23, 34, 34, 36, 36, 45, 45, 52, 52, 55, 55, 69, 69, 70, 70, 70, 70, 94, 94, 96, 96, 103, 103, 110, 110, 123, 123, 133, 133, 145, 145, 151, 151, 156, 156, 175, 175, 208, 208, 213, 213, 321, 321, 335, 335, 401, 401, 417, 417, 445, 445, 451, 451], "q = (1/2, 1/2, 1/2)": [24, 25, 32, 36, 37, 42, 44, 47, 48, 50, 58, 58, 62, 65, 66, 74, 76, 77, 88, 89, 94, 98, 100, 105, 110, 112, 119, 126, 131, 133, 144, 146, 151, 151, 154, 155, 174, 175, 209, 211, 212, 213, 320, 323, 333, 334, 404, 405, 416, 417, 439, 445, 451, 452], "q = (0, 0, 1/2)": [25, 25, 36, 36, 36, 36, 43, 43, 53, 53, 55, 55, 65, 65, 70, 70, 78, 78, 87, 87, 98, 98, 100, 100, 112, 112, 122, 122, 130, 130, 147, 147, 149, 149, 155, 155, 175, 175, 209, 209, 213, 213, 323, 323, 333, 333, 404, 404, 417, 417, 446, 446, 449, 449]}, "dispersion_cm-1": {"(ζ, 0, 0)": {"ζ = 0": [0, 0, 0, 16, 17, 31, 34, 42, 43, 46, 51, 52, 55, 61, 62, 63, 80, 84, 87, 88, 94, 97, 100, 114, 115, 115, 123, 129, 130, 139, 143, 145, 145, 154, 164, 174, 174, 180, 204, 205, 211, 211, 305, 307, 351, 375, 376, 380, 425, 433, 435, 439, 441, 447], "ζ = 1/4*": [-7, 11, 12, 23, 30, 34, 35, 39, 44, 46, 49, 55, 58, 59, 61, 63, 79, 80, 86, 89, 92, 100, 100, 111, 111, 116, 123, 130, 130, 140, 142, 145, 146, 153, 165, 172, 175, 181, 204, 206, 210, 211, 305, 307, 351, 374, 378, 380, 426, 432, 434, 438, 441, 450], "ζ = 1/2*": [15, 19, 21, 29, 31, 36, 40, 43, 44, 48, 53, 55, 55, 59, 62, 62, 74, 80, 84, 88, 90, 102, 102, 105, 107, 118, 121, 129, 131, 140, 142, 146, 148, 152, 165, 170, 176, 181, 205, 207, 208, 211, 305, 306, 350, 374, 379, 380, 425, 432, 434, 438, 444, 451], "ζ = 1": [12, 24, 28, 36, 37, 39, 41, 42, 43, 47, 48, 49, 60, 60, 61, 65, 80, 80, 83, 84, 90, 90, 98, 106, 113, 116, 126, 127, 133, 135, 141, 147, 148, 154, 162, 173, 178, 179, 206, 207, 209, 210, 304, 305, 349, 376, 378, 380, 420, 435, 437, 442, 445, 446]}, "(0, ζ, 0)": {"ζ = 0": [0, 0, 0, 16, 17, 31, 34, 42, 43, 46, 51, 52, 55, 61, 62, 63, 80, 84, 87, 88, 94, 97, 100, 114, 115, 115, 123, 129, 130, 139, 143, 145, 145, 154, 164, 174, 174, 180, 204, 205, 211, 211, 305, 307, 351, 375, 376, 380, 425, 433, 435, 439, 441, 447], "ζ = 1/3*": [-8, 12, 20, 23, 24, 33, 36, 42, 44, 46, 49, 51, 56, 60, 61, 65, 78, 83, 87, 88, 92, 96, 100, 113, 114, 116, 122, 129, 131, 139, 141, 145, 148, 154, 164, 173, 175, 180, 205, 205, 210, 211, 305, 307, 351, 376, 377, 379, 424, 433, 436, 440, 442, 447], "ζ = 1/2*": [-4, 19, 24, 28, 32, 34, 38, 42, 44, 44, 48, 51, 57, 58, 62, 66, 77, 82, 86, 87, 90, 95, 99, 111, 114, 116, 122, 128, 132, 139, 140, 146, 149, 153, 163, 173, 176, 180, 206, 206, 210, 211, 304, 306, 350, 376, 378, 379, 422, 434, 436, 441, 444, 446], "ζ = 1": [12, 24, 28, 36, 37, 39, 41, 42, 43, 47, 48, 49, 60, 60, 61, 65, 80, 80, 83, 84, 90, 90, 98, 106, 113, 116, 126, 127, 133, 135, 141, 147, 148, 154, 162, 173, 178, 179, 206, 207, 209, 210, 304, 305, 349, 376, 378, 380, 420, 435, 437, 442, 445, 446]}, "(0, 0, ζ)": {"ζ = 0": [0, 0, 0, 16, 17, 31, 34, 42, 43, 46, 51, 52, 55, 61, 62, 63, 80, 84, 87, 88, 94, 97, 100, 114, 115, 115, 123, 129, 130, 139, 143, 145, 145, 154, 164, 174, 174, 180, 204, 205, 211, 211, 305, 307, 351, 375, 376, 380, 425, 433, 435, 439, 441, 447], "ζ = 1/12*": [-4, 10, 15, 15, 23, 31, 34, 41, 44, 46, 51, 54, 56, 61, 62, 63, 80, 84, 86, 88, 93, 97, 100, 110, 115, 118, 122, 129, 130, 140, 142, 145, 146, 154, 164, 172, 174, 180, 205, 206, 210, 211, 306, 308, 348, 368, 379, 387, 424, 433, 437, 440, 440, 447], "ζ = 1/4*": [17, 23, 27, 30, 31, 36, 39, 40, 46, 51, 52, 58, 61, 62, 63, 69, 80, 83, 84, 87, 88, 98, 102, 103, 113, 116, 121, 127, 130, 137, 143, 146, 147, 153, 160, 164, 174, 178, 206, 209, 210, 213, 312, 316, 336, 352, 389, 403, 417, 431, 439, 442, 444, 447], "ζ = 1/2": [25, 25, 36, 36, 36, 36, 43, 43, 53, 53, 55, 55, 65, 65, 70, 70, 78, 78, 87, 87, 98, 98, 100, 100, 112, 112, 122, 122, 130, 130, 147, 147, 149, 149, 155, 155, 175, 175, 209, 209, 213, 213, 323, 323, 333, 333, 404, 404, 417, 417, 446, 446, 449, 449]}}, "density_of_states": {"bin_width_cm-1": 25, "percent_of_modes": [4, 14, 12, 11, 9, 10, 7, 3, 7, 0, 0, 0, 4, 3, 1, 2, 4, 7, 1], "percent_imaginary": 0.1}, "mean_frequency_cm-1": null, "zero_point_energy_meV_per_atom": null, "vibrational_entropy_J_per_K_mol_atoms": null, "isochoric_heat_capacity_J_per_K_mol_atoms": null}, "ground_state": {"method": "r²SCAN+rVV10", "program": "our DFT code", "energy_above_hull_meV_per_atom": 77, "magnetic_order": "none"}, "notes_on_the_results": {"notes": ["The force constants are from frozen waves at 6 distinct wavevectors, on a superlattice that is at least 11 Å across. The softest waves were calculated again with more k-points. One more wave was calculated, where the interpolation was imaginary.", "It isn't settled whether any mode is imaginary. The lowest calculated mode is 10i cm⁻¹ at q = (1/4, 0, −1/8). That mode's stiffness is within the calculation's noise of zero. It has 84% of its kinetic energy on Se and 11% on P. Se moves furthest.", "The sums over the modes don't count as values, since they need every mode to be real, which is in doubt. With every imaginary mode taken as a real one of the same size, the sums over the zone give a mean frequency of 167 cm⁻¹, a zero-point energy of 31.0 meV per atom, and at 298 K an entropy of 39.9 and a heat capacity of 23.0 J/(K·mol of atoms). The lowest gap in the spectrum runs from 181 to 204 cm⁻¹.", "The dispersion's lines are in the reciprocal axes of the conventional cell, and run from Γ up to the wave that doubles the primitive cell. A point with * is interpolated, which is least sure for the lowest branches, and can make a real mode imaginary. Here the interpolation may well make the lowest modes too soft."]}, "run_times": {"this_property": ["Our DFT code, r²SCAN+rVV10 single point, 182 runs: from 11 s (18 atoms, 120 k-points) to 21 min (144 atoms, 15 k-points) on 16 vCPUs, summing to 6.6 h.", "phonopy, phonon spectrum and thermal properties from given force constants (18 atoms): 3 s on 4 vCPUs (AMD EPYC).", "phonopy, phonon density of states from given force constants (18 atoms): 2 s on 4 vCPUs (AMD EPYC).", "phonopy, phonon dispersion from given force constants (18 atoms): 1 s on 4 vCPUs (AMD EPYC).", "Together these used 105 vCPU-hours."]}}